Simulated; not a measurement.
{"formula": "Sc2GaF9", "space_group": "P-3m1", "property": "orbital make-up of the electronic states", "method": {"name": "r²SCAN, with Löwdin's projections of the states", "program": "our DFT code", "known_error": "In our tests on 61 crystals, our DFT code and VASP agreed within 0.05 eV on a centre and 1 point on a share nine times in ten, but another choice of orbitals often changes a share by 10 to 60% of itself, and typically moves a centre by 0.1 eV, or by 0.3 for an early metal's d and 0.7 for a metal's p."}, "notes": ["Our DFT code projects the states on free atoms' orbitals, made orthogonal by Löwdin's method, and our own script averages over energy, so counts and shares are approximate.", "A shell's centre is the mean energy of the middle 80% of its filled states, over all its element's atoms, and its marks are the means around their 10% and 90% points. Its count includes its share of the bonds, so a formally empty shell has one too.", "What a shell has below the lowest energy that is counted, as in the 2s bands of N, O and F, is left out, so its count can be short.", "Energies are from the valence-band top, and states are counted down to −12 eV, or −17 for Ga 4s. A shell may have gaps between its marks, so its centre is a mean and needn't be a level. Weight in a distant band can pull a mark far out, and the centre too.", "The shares of the highest filled and the lowest empty state are means over any states that are degenerate with them. Those within 0.3 eV can differ, since a flatter band nearby can outweigh that state.", "The rest of the states lies in shells that aren't named, such as most elements' outer s, or in no orbital, as between the atoms. Most metals' empty p shells aren't projected on, so their neighbours' counts and shares take in part of that weight.", "The d shell of Sc is wide enough to take in part of the neighbours' states, so its weight in the filled states can be too high.", "The remaining notes are on the crystal's structure and ground state.", "The gap of a halide in r²SCAN is typically 25 to 35% too narrow, by our tests."], "structure": {"cell": {"a": 5.568, "c": 6.831}, "sites": [["Sc", "2d", "1/3", "2/3", 0.3244], ["Ga", "1a", 0, 0, 0], ["F", "3f", 0.5, 0, 0.5], ["F", "6i", 0.1603, 0.8397, 0.1582]], "relaxed_in": "r²SCAN", "starting_structure": "a calculated one, made by putting other elements into a structure from the Materials Project or the Crystallography Open Database and relaxing it with the learned potential PET-OMat"}, "values": {"filled_shells": {"Sc 3d": {"electrons_per_atom": 1.0, "centre_eV": -2.07, "lower_mark_eV": -3.4, "upper_mark_eV": -1.0}, "Ga 4s": {"electrons_per_atom": 0.4, "centre_eV": -5.08, "lower_mark_eV": -5.1, "upper_mark_eV": -5.0}, "Ga 4p": {"electrons_per_atom": 0.5, "centre_eV": -3.02, "lower_mark_eV": -3.4, "upper_mark_eV": -1.3}, "F 2p": {"electrons_per_atom": 5.6, "centre_eV": -1.35, "lower_mark_eV": -3.2, "upper_mark_eV": -0.3}}, "shares_within_0.3_eV_of_the_valence_band_top_percent": {"F 2p": 100}, "shares_within_0.3_eV_of_the_conduction_band_bottom_percent": {"Sc 3d": 93, "F 2p": 5, "the rest": 1}, "shares_of_the_highest_filled_state_percent": {"F 2p": 100}, "shares_of_the_lowest_empty_state_percent": {"Sc 3d": 93, "F 2p": 4, "the rest": 3}}, "ground_state": {"method": "r²SCAN", "program": "our DFT code", "energy_above_hull_meV_per_atom": 5, "magnetic_order": "none"}, "run_times": {"this_property": ["Our DFT code, r²SCAN single point with density of states (12 atoms, 100 k-points, 1,152-point k-mesh for the density of states): 9 s on 16 vCPUs (AMD EPYC)."]}}